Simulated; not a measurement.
{"formula": "CsRhTe2", "space_group": "R-3m", "property": "relaxed structure and formation energy", "method": {"name": "r²SCAN+rVV10", "program": "dft"}, "notes": ["A learned potential took the relaxation's first steps, and DFT finished it. No distortion of lower symmetry was looked for, except any that an order of spins or orbitals brings, so the crystal may be unstable against one.", "The values with spin–orbit coupling rest on a further run, with no atom moved. All the others leave it out.", "The hull is built from a list of measured and predicted phases of these elements, in the same method. Most of those were relaxed by a learned potential and then loosely by DFT, which in a few left the potential's cell as it was.", "In our tests the cohesive energies of 22 transition metals missed by 0.4 eV per atom on average, and a compound carries its elements' errors in proportion.", "The formation energy is relative to bcc Cs, fcc Rh and trigonal Te.", "Our list of phases has no other structure of this formula, so none was compared.", "Without spin–orbit coupling, a narrow gap in r²SCAN+rVV10 of a compound of Sb, Te, Hg or Tl can be too wide as well as too narrow.", "With spin–orbit coupling a gap in r²SCAN+rVV10 is usually too narrow, so it needn't be nearer the real one than the gap without."], "values": {"formation_energy_eV_per_atom": -0.725, "energy_above_hull_meV_per_atom": 39, "cohesive_energy_eV_per_atom": 3.63, "band_gap_eV": 0.83, "gap_is_direct": false, "least_direct_gap_eV": 0.86, "density_g_per_cm3": 6.71, "volume_Å3_per_atom": 30.39, "magnetic_order": "none", "formation_energy_with_spin_orbit_eV_per_atom": -0.716, "band_gap_with_spin_orbit_eV": 0.59, "least_direct_gap_with_spin_orbit_eV": 0.77, "dimensions_of_bonding": 3, "is_polar": false, "nearest_neighbours_Å": {"Rh–Te": 2.7, "Cs–Te": 3.71}, "neighbours": {"Cs": "6 Te at 3.71 Å", "Rh": "6 Te at 2.70 Å [RhTe₆ octahedron, angles 80 to 100°]", "Te": "3 Rh at 2.70 Å and 3 Cs at 3.71 Å"}, "lowest_mixture_of_other_formulas": [{"formula": "CsRh4Te8", "space_group": "C2/m", "share_of_atoms": 0.382, "formation_energy_eV_per_atom": -0.58, "structure_is_from": "our own calculations"}, {"formula": "Cs5Te3", "space_group": "I4/m", "share_of_atoms": 0.353, "formation_energy_eV_per_atom": -1.231, "structure_is_from": "the Materials Project"}, {"formula": "RhTe", "space_group": "P2_1/c", "share_of_atoms": 0.265, "formation_energy_eV_per_atom": -0.406, "structure_is_by_analogy": true}], "energy_above_that_mixture_meV_per_atom": 39}, "structure": {"cell": {"a": 4.137, "c": 24.6}, "sites": [["Cs", "3a", 0, 0, 0], ["Rh", "3b", 0, 0, 0.5], ["Te", "6c", 0, 0, 0.2182]], "relaxed_in": "r²SCAN+rVV10", "before_relaxation": {"source": "a calculated one from the Alexandria database", "space_group": "R-3m", "cell": {"a": 4.217, "c": 24.584}, "sites": [["Cs", "3a", 0, 0, 0], ["Rh", "3b", 0, 0, 0.5], ["Te", "6c", 0, 0, 0.217]]}}, "notes_on_the_results": {"notes": ["Through its 6 Te, Rh shares edges with 6 Rh. That count leaves out Cs.", "No moments survive from a start with parallel spins.", "The band gap is indirect, from a point near k = (0.17, 0, 0.42) to a point near k = (0.24, 0, 0.75). At their nearest, the two edges' k-points lie 0.15 Å⁻¹ apart. The least direct gap lies at a point near k = (0.23, 0, 0.75). Here k is in the reciprocal axes of the conventional cell."], "on_the_method": {"known_error": "On compounds with a large volume per atom in our tests, it missed measured formation enthalpies by 0.06 eV per atom and volumes by 1.7% on average. Its competing phases and elements may have used any of our builds. Put on one zero, their energies agreed within 0.13 meV per atom in nine of ten, but about one magnetic run in fifty ended in another state."}}, "run_times": {"relaxation_and_ground_state": ["The learned potential PET-MAD, first guess at the structure, which DFT may not use (4 atoms): 14 s on 4 vCPUs (AMD EPYC).", "r²SCAN+rVV10 single point, 3 runs (4 atoms): from 3 s (50 k-points) to 16 s (392 k-points) on 4 vCPUs (Intel Xeon), summing to 29 s.", "r²SCAN+rVV10 relaxation (4 atoms, 100 k-points, 6 steps): 17 s on 4 vCPUs (Intel Xeon).", "r²SCAN+rVV10 single point with band energies, 4 runs (4 atoms, 100 k-points): from 5 s (bands at 20 k-points) to 11 s (bands at 22 k-points) on 4 vCPUs (Intel Xeon), summing to 32 s.", "r²SCAN+rVV10+SOC single point with band energies (4 atoms, 50 k-points, bands at 13 k-points): 17 s on 4 vCPUs (Intel Xeon).", "r²SCAN+rVV10+SOC single point with band energies (4 atoms, 50 k-points, with a search for the band edges over many further k-points): 7 s on 16 vCPUs (Intel Xeon).", "Together these used 9.1 vCPU-minutes."]}}